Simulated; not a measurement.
{"formula": "RuPdZnGa", "space_group": "Pmmm", "property": "optical response and colour of a metal", "method": {"name": "r²SCAN", "program": "dft", "known_error": "In our tests on 21 metals, its reflectance near 633 nm missed the measured one by 4 percentage points in the median, but by 19 to 28 in copper, TiN and AuAl₂, and in an earlier test by 38 in VN."}, "notes": ["The spectrum is that of independent particles, without local fields or spin–orbit coupling. The free electrons' damping isn't calculated, but taken as 0.1 eV. The transitions between bands are smeared by 0.1 eV, and their lifetimes, which would smooth peaks and dips, are left out.", "A reflectance is a flat surface's at normal incidence, and the colour is that of its mirror reflection in daylight. They and ε are means over polarisations. The film is free-standing and has that mean ε, and the sunlight is AM1.5G. The sphere is far smaller than the wavelength, and a value for a range is a mean over photon energy.", "The lowest plasmon is taken as the first energy at which ε₁ rises through zero with an ε₂ under 2, or under 5 if that zero is sharp. The strongest peak of energy loss can lie far higher. Over 8 eV ε₁ often grazes zero, so the plasmon can be many eV wide, and another zero could have counted. Its energy hasn't been tested against measurement."], "values": {"unscreened_plasma_energy_of_free_electrons_eV": 5.14, "least_unscreened_plasma_energy_over_polarisations_eV": 4.11, "polarisation_of_plasmon_and_onset": "along b", "lowest_plasmon_eV": 19.44, "interband_onset_eV": null, "reflectance_percent": {"450 nm": 50, "550 nm": 49, "633 nm": 54, "650 nm": 55}, "permittivity_at_633_nm": {"ε1": 1.0, "ε2": 19}, "interband_ε2": {"0.5 eV": 14, "0.75 eV": 16, "1 eV": 17, "1.25 eV": 17, "1.5 eV": 21, "2 eV": 18, "3 eV": 13, "5 eV": 5.7}, "colour_CIELAB": {"L*": 76, "a*": 3, "b*": 0, "C*": 3}, "sunlight_absorbed_by_an_opaque_piece_percent": 45, "daylight_through_a_10_nm_film_percent": 25, "width_of_hyperbolic_range_eV": 0.0, "absorption_of_a_small_sphere_in_water_um2_per_um3": {"400 to 700 nm": 16, "700 to 1350 nm": 5.9}, "mean_interband_ε2_from_800_to_2500_nm": 17}, "structure": {"cell": {"a": 3.113, "b": 4.138, "c": 4.252}, "sites": [["Ru", "1a", 0, 0, 0], ["Pd", "1g", 0, 0.5, 0.5], ["Zn", "1d", 0.5, 0, 0.5], ["Ga", "1f", 0.5, 0.5, 0]], "relaxed_in": "r²SCAN", "starting_structure": "a calculated one from the Alexandria database"}, "ground_state": {"method": "r²SCAN", "program": "dft", "energy_above_hull_meV_per_atom": 19, "magnetic_order": "none"}, "notes_on_the_results": {"notes": ["The free electrons' plasma energy is 5.14 eV (4.1 along a, 5.9 along b and 5.2 along c). The plasmon is given for light polarised along b, where the crystal conducts best. That polarisation's ε₁ first rises through zero at 3.15 eV, but with an ε₂ of 8.0 that is too damped to count as a plasmon. The lowest zero that is sharp, or has little loss, is the plasmon at 19.44 eV.", "Up to 8 eV, the mean ε₂ of the transitions between bands has local peaks of 24 at 1.6 eV and 9.3 at 6.4 eV. For light polarised along b, the ε₂ of the transitions between bands is already over 1 at 0.3 eV, the lowest energy that is looked at, so no onset is given. A clear window, in which it stays under 1 just above the plasmon, is looked for only where the plasmon lies under 5 eV.", "At 633 nm, by axis, ε is 9.4 + 26i along a, −1.8 + 16i along b and −4.5 + 15i along c. Depending on the polarisation, it reflects 53% along a, 52% along b and 56% along c, a contrast of 3 points by the unrounded values.", "Between 0.5 and 5 eV, a small sphere of it in water absorbs with its most prominent peak at 4.88 eV, where its cross-section for each volume is 59 μm² per μm³ and ε is 0.03 + 4.8i for the polarisation that absorbs most. The sphere's plasmon needs ε₁ near −3.5 and a small ε₂.", "From 0.80 eV to 4.87 eV, ε₁ is negative for one polarisation and positive for another, and that is the widest of several such stretches. But to count as hyperbolic it has to be larger in size than ε₂ in both, and no such range is 0.05 eV wide. Within that stretch it comes nearest at 1.09 eV, where ε is 8.4 + 20i along a, −9.1 + 22i along b and −2.2 + 14i along c."]}, "run_times": {"this_property": ["r²SCAN single point with independent-particle optics (4 atoms, 980 k-points, 245-point k-mesh for the optics, 59 bands, k·p interpolation between the k-points): 46 s on 4 vCPUs (Intel Xeon)."]}}